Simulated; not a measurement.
{"material": "amorphous SiO₂/largely crystalline HfO₂ with an oxide layer of 75% Dy and 25% Lu", "family": "dipole layers between amorphous silica and largely crystalline hafnia", "design": {"dopant": "Dy", "codopant": "Lu", "share": 25}, "added_cations_1e14_per_cm2": {"Dy": 5.44, "Lu": 1.81}, "method": "Learned potentials made this structure. NEP89 quenched the two films, and PET-MAD relaxed them, and then, with every mass set to 25 u, melted the middle of the stack at 5000 K, held it at 3200 K for 4.5 ps, cooled it to 1400 K in 9 ps and then to 100 K, and relaxed it. r²SCAN in our DFT code at 500 eV (PAW, Γ point, dipole correction) then relaxed it for up to 12 steps, towards 0.12 eV/Å. Atoms tagged 0 stayed where the potentials put them, and those tagged 2 moved as one body. The undoped stacks' and crystalline oxides' values were calculated beforehand in our DFT code, with the same PAW files. A threshold shift is the vacuum step of a blank, which is the same stack with a layer of HfO₂, less this stack's. The learned potential is poor for open 4f shells, so it melted Y in place of Dy, and only the DFT relaxation tells the two apart. There Dy is trivalent, with its 4f electrons held in the core, so their levels are left out of the gap.", "check_against_measurements": "This method missed its check: for six elements, differences between mean shifts were 0.32 V off, where 0.25 was allowed and predicting no change gives 0.44. That supports a large change's direction, and not its size. The other quantities are unchecked. Measured with Dy alone, in other stacks: about −0.25 V from a 1 nm cap, of which an unknown share reached the interface (Van Elshocht et al., Journal of Vacuum Science and Technology B 27, 209, 2009). No measured shift was compared for Lu.", "limits": "There is no silicon channel, gate metal or fixed charge, and the layer was put at the interface by hand. The potentials have no explicit long-range electrostatics. PET-MAD's energies favour large dipoles more than r²SCAN's do, so it probably exaggerates differences between layers. The slab's free faces can set its gap. The melt's height is fixed by an assumed volume for each oxide, which the added thickness mostly repeats.", "note": "This is one small glass. Its step scatters from glass to glass by 0.6 to 1.2 V, depending on the layer, so only the mean of many is a prediction. A state's shares are as our DFT code divides it among the atoms, and another division would give other shares.", "caution": "Some of these results are doubtful; see the notes after them.", "zero_of_the_shifts": "The blank only adds HfO₂ to HfO₂, which should shift nothing, yet its vacuum step lies 0.26 ± 0.05 V from that of the stack with no layer, for an unknown cause. So the zero of these shifts is unsure by about that much, and those from the blank were mostly more negative than the measured ones.", "threshold_shift_of_all_cells_V": {"mean": -0.38, "standard_error": 0.07, "cells": 128, "mean_from_the_stack_with_no_layer": -0.116}, "r2SCAN": {"vacuum_step_hafnia_less_silica_eV": 0.205, "slab_gap_eV": 3.754, "highest_filled_state_shares": {"Si": 0.0, "O": 0.94, "Hf": 0.04, "Lu": 0.02, "Dy": 0.01}, "lowest_empty_state_shares": {"Si": 0.17, "O": 0.66, "Hf": 0.01, "Lu": 0.01, "Dy": 0.15}, "threshold_shift_V": -1.452, "largest_force_left_eV_per_angstrom": 0.093, "dopants": {"Dy": {"effective_coordination_number": 5.33, "oxygen_bond_angstrom": 2.219, "share_of_its_oxygens_on_Si": 0.23, "share_of_its_oxygens_on_Hf": 0.59}, "Lu": {"effective_coordination_number": 5.9, "oxygen_bond_angstrom": 2.211, "share_of_its_oxygens_on_Si": 0.08, "share_of_its_oxygens_on_Hf": 0.67}}, "Si_O_Si_bridges": 45, "oxygens_on_one_Si": 6, "O_O_bonds": 0}, "structure_from_the_learned_potentials": {"cell_angstrom": [10.5, 10.5, 29.0], "elements": "Si O O O O O O Si O Si O O Si O Si Si O O O O O O O Si O Si Si Si O Si O O Si O Si O O O Si Si O O O O O O Si Si O O O O O O Si Si O O O O O Si Si O O O O Si O Si O Si Hf O O Hf O O Hf Hf Hf O O Hf O O Hf O O O O O O Hf Hf O O Hf O O O O O O O O Hf O O Hf O O Hf Hf O O Hf O O O O O O Hf O Hf O O O Hf O O O Hf Hf Hf Hf O O O O O Hf Hf O Lu O Dy O O Lu Dy O Dy Dy O Dy O O O O Dy O O", "tags": "11101010101011101001100101010110001111101001011000011100110100110100000121111222111222112121221211121112111222122122121122212111121221212121222211111111111111111111", "positions_angstrom": [[7.588, 3.906, 11.87], [2.431, 10.185, 11.196], [0.252, 5.334, 14.374], [4.388, 4.452, 6.11], [2.421, 7.454, 11.704], [7.135, 4.186, 6.043], [2.282, 2.313, 11.89], [8.097, 5.47, 6.418], [8.009, 2.292, 11.914], [2.338, 1.19, 5.854], [6.533, 1.343, 9.851], [5.652, 2.505, 7.487], [5.582, 7.387, 9.724], [7.012, 6.626, 9.861], [10.035, 4.224, 13.484], [0.326, 8.301, 8.479], [8.888, 0.124, 10.604], [5.387, 7.601, 8.087], [7.51, 8.94, 7.021], [0.212, 8.956, 11.669], [2.218, 7.374, 16.209], [2.685, 3.723, 7.822], [7.8, 0.941, 7.611], [1.467, 3.513, 11.078], [9.202, 10.196, 5.466], [7.566, 0.98, 11.031], [0.176, 9.542, 5.797], [3.231, 6.061, 11.365], [9.549, 5.746, 5.717], [3.214, 1.12, 11.135], [9.922, 2.84, 14.351], [5.148, 8.707, 5.826], [6.307, 1.23, 8.259], [0.181, 9.492, 7.411], [1.714, 8.756, 11.032], [3.814, 5.381, 12.717], [9.51, 8.3, 9.45], [4.357, 6.47, 10.269], [7.343, 5.229, 9.132], [5.132, 10.328, 6.082], [8.53, 4.626, 12.956], [1.743, 5.409, 5.882], [5.978, 4.854, 8.324], [2.291, 4.878, 10.749], [0.517, 6.892, 7.689], [3.388, 1.663, 9.594], [5.028, 4.612, 13.49], [0.481, 6.482, 6.115], [0.49, 7.967, 5.329], [2.345, 2.781, 5.396], [3.814, 0.568, 5.537], [5.736, 8.628, 10.81], [1.61, 8.492, 9.435], [0.251, 3.895, 12.041], [2.765, 4.144, 6.252], [6.256, 7.944, 6.757], [7.808, 4.225, 10.303], [6.95, 0.1, 12.241], [8.501, 5.274, 7.994], [4.39, 0.976, 12.178], [6.557, 0.323, 5.419], [7.849, 10.387, 6.35], [6.609, 8.962, 12.191], [8.142, 8.404, 11.839], [1.267, 0.123, 5.225], [1.099, 2.807, 9.638], [5.297, 0.058, 7.708], [2.272, 2.344, 8.567], [1.971, 1.234, 7.438], [5.749, 4.013, 6.933], [7.004, 6.656, 6.138], [9.283, 9.033, 10.879], [9.944, 2.276, 23.34], [9.702, 2.353, 17.85], [7.116, 4.032, 20.064], [0.47, 5.753, 19.651], [4.691, 0.508, 19.447], [3.546, 4.025, 23.767], [2.103, 7.524, 22.245], [4.694, 5.773, 23.333], [3.154, 7.574, 18.201], [7.034, 7.568, 20.167], [4.749, 0.614, 15.671], [9.942, 5.775, 23.349], [5.944, 5.774, 21.748], [5.986, 0.523, 23.714], [0.518, 2.205, 19.68], [4.473, 2.577, 17.689], [8.794, 7.526, 23.775], [9.916, 5.4, 17.731], [8.797, 0.532, 23.775], [9.863, 9.446, 17.883], [8.795, 4.024, 23.77], [4.692, 9.271, 23.339], [5.848, 9.23, 19.567], [0.693, 9.269, 21.763], [1.868, 2.201, 18.141], [8.398, 3.999, 18.374], [7.353, 5.891, 18.278], [0.737, 4.027, 23.713], [1.97, 5.806, 18.224], [4.56, 7.51, 19.699], [4.566, 4.095, 19.713], [3.221, 9.272, 21.951], [1.868, 7.578, 20.051], [9.855, 7.452, 19.503], [0.88, 5.864, 16.234], [8.473, 2.277, 21.951], [0.737, 0.525, 23.713], [7.359, 7.526, 22.242], [1.878, 3.982, 20.038], [3.545, 7.523, 23.766], [9.944, 9.275, 23.35], [5.802, 5.855, 19.667], [8.472, 9.278, 21.964], [3.218, 5.774, 21.95], [5.665, 2.288, 19.646], [0.7, 2.274, 21.758], [1.884, 4.046, 16.342], [7.071, 2.283, 18.179], [0.692, 5.778, 21.762], [3.224, 2.272, 21.957], [5.986, 4.03, 23.714], [3.019, 3.955, 18.264], [3.546, 0.522, 23.77], [6.276, 5.804, 16.382], [9.856, 0.55, 19.889], [10.0, 7.46, 16.237], [7.396, 0.732, 15.626], [7.36, 0.527, 22.247], [9.826, 4.008, 19.873], [8.471, 5.777, 21.96], [5.985, 7.52, 23.709], [8.707, 7.633, 17.777], [7.357, 4.027, 22.242], [0.594, 9.354, 19.654], [4.692, 2.274, 23.346], [7.234, 9.248, 18.025], [5.946, 2.28, 21.763], [4.6, 8.967, 17.556], [0.736, 7.526, 23.723], [5.946, 9.27, 21.756], [2.108, 4.023, 22.241], [2.109, 0.523, 22.243], [7.382, 4.149, 16.379], [8.413, 0.543, 18.369], [4.655, 5.801, 17.657], [3.415, 0.518, 17.63], [6.063, 4.147, 12.3], [4.671, 3.265, 14.359], [0.625, 2.242, 16.188], [6.121, 9.349, 15.815], [5.636, 5.647, 14.533], [3.53, 1.431, 14.121], [0.791, 9.219, 16.149], [7.093, 0.487, 20.126], [8.719, 0.984, 14.009], [6.068, 8.682, 13.645], [2.117, 0.776, 15.722], [7.253, 7.463, 16.187], [10.142, 0.277, 15.236], [6.054, 2.386, 16.156], [1.97, 9.292, 18.075], [1.823, 0.502, 20.16]]}, "structure_after_r2SCAN": {"cell_angstrom": [10.5, 10.5, 29.0], "elements": "Si O O O O O O Si O Si O O Si O Si Si O O O O O O O Si O Si Si Si O Si O O Si O Si O O O Si Si O O O O O O Si Si O O O O O O Si Si O O O O O Si Si O O O O Si O Si O Si Hf O O Hf O O Hf Hf Hf O O Hf O O Hf O O O O O O Hf Hf O O Hf O O O O O O O O Hf O O Hf O O Hf Hf O O Hf O O O O O O Hf O Hf O O O Hf O O O Hf Hf Hf Hf O O O O O Hf Hf O Lu O Dy O O Lu Dy O Dy Dy O Dy O O O O Dy O O", "tags": "11101010101011101001100101010110001111101001011000011100110100110100000121111222111222112121221211121112111222122122121122212111121221212121222211111111111111111111", "positions_angstrom": [[7.578, 3.91, 11.762], [2.391, 10.236, 11.175], [0.347, 5.383, 14.042], [4.388, 4.452, 6.11], [2.408, 7.488, 11.69], [7.135, 4.186, 6.043], [2.327, 2.374, 11.81], [8.097, 5.47, 6.418], [7.964, 2.296, 11.874], [2.338, 1.19, 5.854], [6.509, 1.338, 9.841], [5.652, 2.505, 7.487], [5.556, 7.367, 9.711], [6.975, 6.582, 9.888], [10.003, 4.256, 13.319], [0.326, 8.301, 8.479], [8.875, 0.13, 10.581], [5.387, 7.601, 8.087], [7.51, 8.94, 7.021], [0.197, 8.967, 11.629], [2.444, 7.39, 15.835], [2.685, 3.723, 7.822], [7.8, 0.941, 7.611], [1.434, 3.522, 11.004], [9.202, 10.196, 5.466], [7.541, 0.971, 11.012], [0.176, 9.542, 5.797], [3.166, 6.077, 11.313], [9.549, 5.746, 5.717], [3.221, 1.141, 11.075], [9.892, 2.913, 14.234], [5.148, 8.707, 5.826], [6.307, 1.23, 8.259], [0.181, 9.492, 7.411], [1.705, 8.79, 11.015], [3.756, 5.338, 12.62], [9.498, 8.3, 9.424], [4.302, 6.482, 10.225], [7.345, 5.217, 9.124], [5.132, 10.328, 6.082], [8.488, 4.676, 12.837], [1.743, 5.409, 5.882], [5.978, 4.854, 8.324], [2.182, 4.934, 10.684], [0.517, 6.892, 7.689], [3.41, 1.672, 9.541], [5.078, 4.672, 13.296], [0.481, 6.482, 6.115], [0.49, 7.967, 5.329], [2.345, 2.781, 5.396], [3.814, 0.568, 5.537], [5.728, 8.653, 10.718], [1.612, 8.51, 9.419], [0.136, 3.798, 11.874], [2.765, 4.144, 6.252], [6.256, 7.944, 6.757], [7.88, 4.164, 10.202], [6.948, 0.077, 12.214], [8.501, 5.274, 7.994], [4.446, 0.977, 12.041], [6.557, 0.323, 5.419], [7.849, 10.387, 6.35], [6.583, 8.945, 12.114], [8.117, 8.391, 11.773], [1.267, 0.123, 5.225], [1.075, 2.779, 9.586], [5.297, 0.058, 7.708], [2.272, 2.344, 8.567], [1.971, 1.234, 7.438], [5.749, 4.013, 6.933], [7.004, 6.656, 6.138], [9.269, 9.034, 10.852], [10.144, 2.314, 22.946], [9.889, 2.388, 17.478], [7.309, 4.092, 19.678], [0.673, 5.782, 19.269], [4.9, 0.556, 19.142], [3.746, 4.063, 23.372], [2.304, 7.562, 21.85], [4.895, 5.811, 22.938], [3.346, 7.589, 17.863], [7.238, 7.601, 19.773], [4.948, 0.667, 15.421], [10.142, 5.814, 22.954], [6.144, 5.812, 21.354], [6.186, 0.561, 23.32], [0.694, 2.241, 19.308], [4.668, 2.599, 17.372], [8.994, 7.565, 23.381], [10.145, 5.4, 17.35], [8.998, 0.57, 23.38], [10.061, 9.499, 17.452], [8.995, 4.062, 23.376], [4.893, 9.309, 22.944], [6.042, 9.26, 19.223], [0.894, 9.307, 21.369], [2.052, 2.278, 17.781], [8.601, 4.053, 18.006], [7.581, 5.939, 17.89], [0.937, 4.065, 23.319], [2.176, 5.822, 17.828], [4.751, 7.53, 19.352], [4.754, 4.15, 19.352], [3.422, 9.31, 21.556], [2.067, 7.589, 19.659], [10.068, 7.492, 19.089], [1.098, 5.89, 15.866], [8.673, 2.315, 21.557], [0.938, 0.564, 23.319], [7.559, 7.564, 21.847], [2.072, 4.036, 19.657], [3.746, 7.562, 23.371], [10.145, 9.313, 22.956], [6.014, 5.898, 19.286], [8.672, 9.316, 21.57], [3.418, 5.812, 21.555], [5.86, 2.341, 19.291], [0.901, 2.313, 21.363], [2.086, 4.048, 15.908], [7.274, 2.352, 17.839], [0.892, 5.816, 21.367], [3.425, 2.311, 21.562], [6.187, 4.068, 23.319], [3.227, 3.999, 17.912], [3.747, 0.56, 23.375], [6.497, 5.856, 16.006], [10.057, 0.577, 19.489], [10.226, 7.475, 15.864], [7.645, 0.703, 15.508], [7.56, 0.565, 21.852], [10.011, 4.046, 19.506], [8.671, 5.815, 21.566], [6.186, 7.558, 23.315], [8.913, 7.682, 17.375], [7.557, 4.065, 21.847], [0.77, 9.388, 19.261], [4.893, 2.312, 22.951], [7.424, 9.249, 17.669], [6.147, 2.318, 21.368], [4.781, 9.025, 17.272], [0.936, 7.564, 23.328], [6.147, 9.308, 21.362], [2.308, 4.061, 21.846], [2.309, 0.561, 21.848], [7.564, 4.195, 15.993], [8.585, 0.576, 17.96], [4.879, 5.852, 17.287], [3.557, 0.549, 17.412], [6.029, 4.19, 12.04], [4.845, 3.34, 14.208], [0.815, 2.271, 15.87], [6.257, 9.376, 15.605], [5.771, 5.78, 14.185], [3.672, 1.521, 13.989], [1.027, 9.225, 15.767], [7.303, 0.516, 19.733], [8.846, 1.005, 13.814], [5.98, 8.625, 13.517], [2.298, 0.772, 15.498], [7.483, 7.504, 15.793], [10.45, 0.268, 14.718], [6.265, 2.409, 15.879], [2.152, 9.288, 17.706], [2.042, 0.533, 19.725]]}, "notes_on_the_results": {"known_limit": "Where our DFT code holds a lanthanide's 4f shell in the core, it uses pslibrary's PAW files with an added f projector. That projector was set by agreement with VASP, so a repeat in VASP isn't wholly independent. "}, "run_times": ["melt and quench of 2 cells with the learned potential PET-MAD, 64 runs (164 atoms): 1,991 to 6,834 s each on 4 vCPUs (AMD EPYC, Intel Xeon).", "r²SCAN relaxation in our DFT code, 128 runs (164 atoms): 151 to 884 s each on 16 vCPUs (AMD EPYC, Intel Xeon).", "HSE06 single point in our DFT code, 4 runs (164 atoms): 485 to 964 s each on 16 vCPUs (AMD EPYC, Intel Xeon)."]}